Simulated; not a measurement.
{"formula": "RbNpO3", "space_group": "Pm-3m", "property": "relaxed structure and formation energy", "method": {"name": "r²SCAN", "program": "dft", "known_error": "On compounds of Pa to Cm in our tests, with or without rVV10, it missed over 50 measured formation enthalpies by 0.07 to 0.08 eV per atom and 147 volumes by 2.2% on average."}, "notes": ["A learned potential took the relaxation's first steps, and DFT finished it. No distortion of lower symmetry was looked for, except any that an order of spins or orbitals brings, so the crystal may be unstable against one.", "The values with spin–orbit coupling rest on a further run, with no atom moved and the spins started along c. All the others leave it out. With Pa to Cm we haven't tested the coupling's effect on the formation energy against measurement, and it can differ much between functionals and between programs.", "The hull is built from a list of measured and predicted phases of these elements, in the same method. Most of those were relaxed by a learned potential and then loosely by DFT, which in a few left the potential's cell as it was.", "In our tests the cohesive energies of Th to Cm missed by up to 1 eV per atom.", "The states at the Fermi level are averaged over about 0.1 eV.", "The formation energy is relative to bcc Rb, α-Np and O₂ molecules.", "Our list of phases has no other structure of this formula, so none was compared.", "The relaxed crystal is itself among the listed phases, one from the Materials Project.", "A partly filled 5f shell has several states in r²SCAN, and a calculation can end in one that is up to 0.1 eV per atom above the lowest, with another gap and another ranking of the magnetic orders.", "The moments on neptunium are the spins alone, without the orbital moment, which opposes the spin and is usually as large or larger. The real moments on neptunium, and their order, may be quite different, or they may vanish.", "Neptunium has no stable isotope, so this crystal is radioactive.", "r²SCAN can give a metal moments that are too large, or that the real one lacks, and can choose the wrong order."], "caution": "Some of these results are doubtful; see the notes after them.", "values": {"formation_energy_eV_per_atom": -2.949, "energy_above_hull_meV_per_atom": 53, "cohesive_energy_eV_per_atom": 5.67, "band_gap_eV": 0.0, "states_at_fermi_level_per_eV_per_atom": 0.11, "unenhanced_sommerfeld_coefficient_mJ_per_K2_per_mol_of_atoms": 0.26, "density_g_per_cm3": 7.69, "volume_Å3_per_atom": 16.0, "magnetic_order": "ferromagnetic", "kind_of_order_is_decided_in_this_method": false, "net_moment_μB_per_formula_unit": 2.0, "formation_energy_with_spin_orbit_eV_per_atom": -2.982, "band_gap_with_spin_orbit_eV": 0.0, "states_at_fermi_level_with_spin_orbit_per_eV_per_atom": 0.17, "dimensions_of_bonding": 3, "is_polar": false, "nearest_neighbours_Å": {"Np–O": 2.15, "Rb–O": 3.05}, "neighbours": {"Rb": "12 O at 3.05 Å [RbO₁₂ cuboctahedron]", "Np": "6 O at 2.15 Å [NpO₆ octahedron]", "O": "2 Np at 2.15 Å (180° apart) and 4 Rb at 3.05 Å"}, "shortest_distances_of_other_pairs_Å": {"Rb–Np": 3.73}, "lowest_mixture_of_other_formulas": [{"formula": "Rb2NpO4", "space_group": "I4/mmm", "share_of_atoms": 0.7, "formation_energy_eV_per_atom": -2.708, "structure_is_from": "the Materials Project"}, {"formula": "NpO2", "space_group": "Fm-3m", "share_of_atoms": 0.3, "formation_energy_eV_per_atom": -3.689, "structure_is_from": "the Materials Project"}], "energy_above_that_mixture_meV_per_atom": 53}, "structure": {"cell": {"a": 4.309}, "sites": [["Rb", "1a", 0, 0, 0], ["Np", "1b", 0.5, 0.5, 0.5], ["O", "3c", 0, 0.5, 0.5]], "relaxed_in": "r²SCAN", "before_relaxation": {"source": "a calculated one from the Materials Project", "space_group": "Pm-3m", "cell": {"a": 4.305}, "sites": [["Rb", "1a", 0, 0, 0], ["Np", "1b", 0.5, 0.5, 0.5], ["O", "3c", 0, 0.5, 0.5]]}}, "notes_on_the_results": {"notes": ["Through its 6 O, Np shares corners with 6 Np (Np–O–Np 180°). That count leaves out Rb.", "The magnetic order is undecided, since the lowest states are too close to rank with confidence.", "A distortion to a lower symmetry strains the crystal by up to 0.8%, which is averaged out in the structure that is given.", "It has no gap, as the valence and conduction bands overlap, by at least 0.29 eV. r²SCAN puts the filled 5f levels of neptunium too high and the empty ones too low, which can close a gap, and then makes its magnetic order unreliable. Such salts are usually insulators, so the real crystal may well have a gap.", "With spin–orbit coupling it has no gap, as the valence and conduction bands, of both spins together, overlap by at least 0.64 eV. Without it there is none, as they overlap by at least 0.29 eV. The two overlaps come from different k-points, so a change in them needn't all be the coupling's."]}, "run_times": {"relaxation_and_ground_state": ["r²SCAN single point, 30 runs: from 3 s (5 atoms, 108 k-points, spin-polarised) to 86 s (20 atoms, 128 k-points, spin-polarised, light settings) on 4 vCPUs, summing to 16 min.", "r²SCAN single point, 14 runs (spin-polarised, light settings): from 7 s (5 atoms, 500 k-points) to 47 s (10 atoms, 6×6×6 k-mesh) on 16 vCPUs, summing to 5.2 min.", "r²SCAN single point (20 atoms, 128 k-points, spin-polarised, light settings): 31 s on one H100 GPU.", "r²SCAN relaxation, 4 runs (spin-polarised): from 14 s (5 atoms, 500 k-points, 4 steps) to 1.8 min (5 atoms, 1,024 k-points, 2 steps) on 4 vCPUs, summing to 3.8 min.", "r²SCAN relaxation (20 atoms, 150 k-points, spin-polarised, 5 steps): 48 s on 16 vCPUs (AMD EPYC).", "r²SCAN single point with band energies, 3 runs (5 atoms, 1,024 k-points, spin-polarised): from 32 s (bands at 6 k-points) to 1.9 min (bands at 301 k-points) on 4 vCPUs, summing to 3.9 min.", "r²SCAN single point with density of states (5 atoms, 256 k-points, 2,048-point k-mesh for the density of states, spin-polarised): 31 s on 4 vCPUs (Intel Xeon Platinum 8259CL).", "r²SCAN+SOC single point with density of states (5 atoms, 256 k-points, 2,048-point k-mesh for the density of states): 4.5 min on 4 vCPUs (AMD EPYC).", "r²SCAN+SOC single point with band energies (5 atoms, 256 k-points, bands at 16 k-points): 2.8 min on 4 vCPUs (AMD EPYC 9R45).", "Together these used 3.7 vCPU-hours and 31 s of an H100."]}}